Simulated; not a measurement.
{"formula": "ScHfCuGa", "space_group": "F-43m", "property": "magnetic moments under pressure", "method": {"name": "r²SCAN, from cells of slightly less and more volume with the shape and atoms relaxed, at 0 K", "program": "dft", "known_error": "In our tests of r²SCAN on three strongly magnetic metals, the net moment's fall with pressure was within 12% of the measured one in two of them, but three times too small in YFe₂, and in 29 crystals whose d ln m/d ln V was 1 or more, another meta-GGA found no magnetic order in half, and typically differed by a factor of two in the rest."}, "notes": ["The values leave out spin–orbit coupling."], "caution": "The crystal's structure or ground state is in some doubt; see the notes after the results.", "structure": {"cell": {"a": 6.552}, "sites": [["Sc", "4a", 0, 0, 0], ["Hf", "4b", 0.5, 0.5, 0.5], ["Cu", "4c", 0.25, 0.25, 0.25], ["Ga", "4d", 0.75, 0.75, 0.75]], "relaxed_in": "r²SCAN", "starting_structure": "a calculated one from the Alexandria database"}, "values": {"log_moment_slope_with_log_volume": 0.66, "hydrostatic_bulk_modulus_GPa": 112}, "ground_state": {"method": "r²SCAN", "program": "dft", "energy_above_hull_meV_per_atom": 90, "magnetic_order": "ferromagnetic", "kind_of_order_is_decided_in_this_method": false}, "notes_on_the_results": {"notes": ["With 2% less and more volume (steps of 0.02 in ln V), and the shape and atoms relaxed, in the same magnetic order, the pressure changes by +2.34 and −2.15 GPa, which is a bulk modulus of 112 GPa.", "The integral of the spin density's size, which is 0.24 μB per atom, changes by −1.23% when squeezed and by +1.41% when stretched, so d ln m/d ln V is 0.66. The net moment changes by −0.008 and +0.009 μB per formula unit.", "The remaining notes are on the crystal's structure and ground state.", "The magnetic order is undecided, since the lowest states are too close to rank with confidence. DFT often gives a metal weak moments that the real one lacks, so this one's may not be real."]}, "run_times": {"this_property": ["r²SCAN relaxation in a fixed cell, 3 runs (4 atoms, 14×14×14 k-mesh, spin-polarised, 1 step): 12 to 20 s each on 16 vCPUs (Intel Xeon), summing to 49 s."]}}